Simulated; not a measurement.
{"formula": "Ca5(PO4)3F", "space_group": "P6_3/m", "property": "the elastic constants, and the bulk, shear and Young's moduli", "method": {"name": "small strains, starting from the crystal as relaxed in LDA", "program": "our DFT code", "run_in": "LDA", "as_run": ["Our DFT code strained the relaxed crystal, in LDA."], "in_general": "The cell is strained slightly along each independent direction, its atoms are relaxed, and the elastic constants are read from the stresses, in the ground state's own method and magnetic order. The moduli are Hill's means for a dense polycrystal at 0 K. They say how a perfect crystal gives at first, and nothing of when it yields or breaks. Our DFT code, VASP or ABINIT gives the forces and stresses, and our own scripts fit the constants to them. Outside our DFT code they also relax the atoms, and they correct VASP's stress for its cutoff."}, "notes": ["Our DFT code strained the relaxed crystal, in LDA."], "caution": "Some of these results are doubtful; see the notes after them.", "values": {"bulk_modulus_in_GPa": null, "shear_modulus_in_GPa": null, "Young's_modulus_in_GPa": null}, "structure": {"cell": {"a": 9.196, "c": 6.762}, "sites": [["Ca", "4f", "1/3", "2/3", 0.0007], ["Ca", "6h", 0.0066, 0.2476, 0.25], ["P", "6h", 0.3985, 0.3679, 0.25], ["O", "6h", 0.1603, 0.6755, 0.25], ["O", "6h", 0.5314, 0.1235, 0.25], ["O", "12i", 0.0881, 0.3414, 0.5673], ["F", "2a", 0, 0, 0.25]], "relaxed_in": "LDA", "starting_structure": "a measured one from the Crystallography Open Database"}, "notes_on_the_results": {"notes": ["Stiffness: a strain of about 1% moves atoms by up to 0.23 Å, too far for the stresses to be taken as linear in it, so there are no reliable elastic constants. The crystal is very soft along that motion, or unstable. Atoms of the site O3 move furthest, one of them roughly along [21−1], under the strain ε₁ = −1%, ε₄ = −1.5% (x along a and y in the plane of a and b).", "A linear fit to the stresses all the same gives, in GPa, C₁₁ = 161, C₁₂ = 59.5, C₁₃ = 73.8, C₃₃ = 214, C₄₄ = 26.0 (atoms relaxed under strains of about 1%, x along a and y in the plane of a and b). Hill's mean of those gives a bulk modulus of 104 GPa and a shear modulus of 40.0 GPa. These numbers may be far off, and don't count as results."]}, "run_times": {"this_calculation": ["Our DFT code, LDA relaxation in a fixed cell for the elastic constants, 4 runs (42 atoms, 80 k-points): from 15 s (5 steps) to 1.9 min (7 steps) on 16 vCPUs, summing to 3.7 min."]}}